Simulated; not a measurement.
{"formula": "Nb6NiCu", "space_group": "I4/mmm", "property": "magnetic ground state among collinear orders", "method": {"name": "r²SCAN", "program": "dft", "known_error": "On metals of V to Ni other than oxides and halides in our tests, it told rightly whether a magnet has a net moment or is an antiferromagnet in 82 of 96, made strong magnets' net moments 14% too large on average, and gave moments to 13 of 22 that have no magnetic order. Its competing phases and elements may have used any of our builds. Put on one zero, their energies agreed within 0.13 meV per atom in nine of ten, but about one magnetic run in fifty ended in another state."}, "notes": ["The moments are spins alone, and a site's is that within a sphere whose radius is about 0.4 of its atom's shortest bond.", "A label such as Nb2 counts that element's sites, in the structure's order.", "Plain r²SCAN's moments in the antiferromagnetic metals that we tested were about right where the measured ones are large, but 1 to 2 μB too high where those are about 2 μB or less. Plain r²SCAN also gives moments, small or large, to many metals that have no magnetic order."], "caution": "Some of these results are doubtful; see the notes after them.", "values": {"magnetic_order": "antiferromagnetic", "kind_of_order_is_decided_in_this_method": false, "net_moment_μB_per_formula_unit": 0.0, "site_moments_μB": {"Nb2": [0.03, -0.03], "Ni": [0.19, -0.19]}}, "structure": {"cell": {"a": 4.665, "c": 12.006}, "sites": [["Nb", "4e", 0, 0, 0.251], ["Nb", "8g", 0, 0.5, 0.1204], ["Ni", "2a", 0, 0, 0], ["Cu", "2b", 0, 0, 0.5]], "relaxed_in": "r²SCAN", "starting_structure": "a calculated one from the Alexandria database"}, "ground_state": {"method": "r²SCAN", "program": "dft", "energy_above_hull_meV_per_atom": 95}, "notes_on_the_results": {"notes": ["The magnetic order is undecided, since the lowest states are too close to rank with confidence. The values are for one of them. Spins are parallel out to 6.60 Å, and opposed in all of the Ni–Ni pairs at 6.85 Å and in none at 9.33 Å. The spins form alternating (001) layers, 6.0 Å apart. Only some starts reach its moments, and DFT often gives such a metal moments that the real one lacks, so this one's may not be real.", "This is the lowest state found from six collinear starts. With the full k-points, and relaxed only where that promised a gain, this state lies 0.6 meV per Ni below the state without moments. Relaxing this order promised next to no gain, so its structure is the one to which the parallel start relaxed."]}}